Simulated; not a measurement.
{"material": "amorphous Al₅₀Si₂₀Hf₁₈La₁₂ oxide", "nominal_atomic_percent": {"Al": 18.59, "Hf": 6.69, "La": 4.46, "O": 62.83, "Si": 7.43}, "how_its_cells_were_made": "The learned potential PET-MAD-S 1.6 cooled 6 melts of about 100 atoms (starting temperature 3200 to 4300 K) at 70 to 94 K/ps, with its pressure corrected to DFT's, to 45% of their starting temperature, and then to 300 K in a few ps. VASP, in r²SCAN+rVV10 without spin, then relaxed each glass's atoms and volume at 0 K. Springs kept the hot anions from pairing. So fast a quench leaves more disorder than a real glass has, and the composition may really crystallise or unmix.", "cell": "Number 3 of 6. One cell's values scatter about the glass's.", "atoms_in_the_cell": {"Al": 18, "Hf": 7, "La": 4, "O": 61, "Si": 7}, "structure": {"method": "A learned potential's quench, last relaxed in r²SCAN+rVV10 by our DFT code.", "cubic_cell_side_angstrom": 10.51, "positions_angstrom": {"Al": [[8.74, 6.75, 10.25], [6.4, 1.35, 8.91], [9.97, 3.58, 6.9], [4.79, 7.56, 4.51], [10.28, 9.95, 3.32], [7.52, 4.16, 1.33], [0.36, 2.36, 1.76], [7.61, 8.23, 2.12], [5.51, 2.47, 1.18], [7.02, 5.9, 3.45], [0.8, 3.18, 9.71], [4.64, 2.18, 6.26], [8.61, 1.05, 6.69], [5.36, 4.96, 6.04], [2.48, 7.7, 6.47], [1.85, 7.64, 3.61], [3.85, 3.34, 3.49], [0.73, 9.77, 6.07]], "Hf": [[4.66, 7.0, 8.49], [3.94, 3.7, 9.09], [5.45, 9.8, 6.46], [8.03, 8.81, 4.93], [2.29, 4.57, 6.72], [4.57, 6.1, 1.23], [5.42, 9.64, 10.3]], "La": [[1.72, 8.32, 10.19], [8.81, 0.15, 0.31], [8.06, 2.0, 3.65], [3.2, 0.05, 3.41]], "O": [[7.38, 2.37, 1.36], [1.0, 3.25, 5.82], [6.3, 6.15, 7.16], [9.08, 2.48, 5.78], [4.58, 5.45, 9.83], [4.39, 0.69, 5.29], [9.98, 9.17, 4.94], [8.47, 5.2, 0.4], [3.41, 10.29, 0.34], [3.35, 4.74, 2.49], [7.86, 1.92, 8.04], [2.0, 4.3, 8.91], [6.32, 6.79, 2.05], [4.28, 3.73, 5.15], [8.4, 9.66, 3.07], [1.15, 3.99, 1.14], [9.89, 0.88, 2.32], [2.74, 7.34, 8.26], [8.09, 7.22, 3.72], [5.65, 5.99, 4.59], [7.42, 7.23, 9.14], [10.07, 2.37, 0.19], [10.48, 2.98, 3.41], [8.89, 6.92, 6.81], [5.02, 9.02, 8.34], [6.51, 9.38, 1.35], [1.87, 1.33, 1.63], [9.98, 0.13, 7.2], [0.79, 0.68, 4.64], [5.91, 8.92, 4.49], [8.88, 8.08, 0.88], [3.73, 2.65, 0.33], [7.67, 4.34, 3.13], [2.43, 6.34, 0.84], [1.11, 6.12, 3.05], [8.54, 4.36, 7.71], [0.33, 10.22, 9.58], [1.84, 0.03, 7.32], [5.71, 4.29, 1.25], [7.14, 8.59, 6.82], [5.56, 1.2, 10.44], [3.63, 7.66, 3.19], [6.32, 3.45, 6.39], [4.28, 7.98, 6.19], [7.47, 0.29, 5.6], [0.33, 5.25, 7.13], [4.15, 5.19, 7.38], [1.14, 9.01, 2.63], [2.42, 6.17, 5.58], [0.15, 2.39, 8.14], [6.1, 3.3, 8.93], [2.06, 8.81, 5.08], [2.47, 2.37, 3.91], [10.21, 6.89, 9.18], [4.48, 7.78, 10.5], [5.4, 1.07, 7.49], [4.86, 2.08, 2.77], [3.43, 2.81, 7.36], [1.93, 1.64, 9.47], [7.14, 10.28, 9.27], [0.72, 7.98, 7.0]], "Si": [[1.84, 5.25, 1.91], [7.25, 3.45, 7.76], [0.74, 0.73, 8.31], [10.34, 6.75, 7.56], [0.97, 2.32, 4.49], [7.48, 7.18, 7.55], [2.77, 1.28, 0.31]]}}, "density": {"method": "The volume that VASP's r²SCAN+rVV10 gave after the learned potential's quench.", "known_error": "It was 4% from the measured density (root mean square) in 45 oxide glasses and dense films.", "g_per_cm3": 4.95}, "thermal_conductivity": {"method": "Calculated by the harmonic theory of Allen and Feldman, in r²SCAN+rVV10 without spin, by our plane-wave PAW DFT code. That relaxed the cell's atoms again at its volume, to 0.003 eV/Å, and found its force constants by perturbation theory, at 500 eV and Γ. They were interpolated to 4×4×4 wavevectors, with the long-ranged forces of the Born charges. A mode's diffusivity sums its couplings to the others by the heat flux, and we gave that sum's delta function a Gaussian's standard deviation of 1.4 meV, which is four spacings of the lower half of the modes. The modes have Bose–Einstein statistics, and the structure is frozen at every temperature. Anharmonicity, the long free paths of sound waves, any electrons' heat and a film's interfaces are left out.", "known_error": "It usually reads low, and it failed its check on films. For about 55 bulk oxide glasses at room temperature, it gave a median 0.8 of the measured value, and 0.65 to 1.1 for eight in ten. About a quarter of those were measured as diffusivities, which we multiplied by our own heat capacities. For 19 oxide and nitride films the median was 0.8 too, but that range was 0.5 to 1.6, and it predicted the changes between one laboratory's films no better than assuming none. In–Zn and In–Ga–Zn oxides read 0.45 to 0.75, and no oxide of Hf or Zr could be checked. Other temperatures are nearly unchecked, and the cold values can be much lower still, as Si₃N₄'s was at 100 K.", "at_300_k_w_per_m_k": 0.825, "along_x_y_and_z_at_300_k_w_per_m_k": [0.798, 0.832, 0.846], "by_temperature_w_per_m_k": {"100 K": 0.342, "150 K": 0.514, "200 K": 0.649, "250 K": 0.75, "300 K": 0.825, "400 K": 0.922, "500 K": 0.978, "600 K": 1.01}}, "dielectric_response": {"method": "Perturbation theory in r²SCAN+rVV10 by our DFT code, on a shifted 2×2×2 mesh, with the ions' part from the harmonic modes at Γ. One soft mode can dominate that part in a cell.", "known_error": "These weren't themselves checked against measurements. In 356 oxide cells both constants were a median 2% above those of a method in VASP, whose static constant erred by about 25% against measured oxides. That one was 1.6 to 1.8 times too high for five of nine films with much La or Zr, and only 0.4 to 0.6 of the four highest measured constants, those of Nb₂O₅, SrTa₂O₆, LaLuO₃ and a bismuth borate.", "electronic_dielectric_constant": 3.24, "static_dielectric_constant": 12.4, "mean_born_charges_e": {"Al": 2.83, "Hf": 4.58, "La": 4.08, "O": -2.01, "Si": 3.32}}, "run_times": ["r²SCAN+rVV10 relaxation, perturbation theory with a field and Allen–Feldman sums in our DFT code (97 atoms): 423 s on 16 vCPUs (AMD EPYC)."]}